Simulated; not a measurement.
{"formula": "CsCu(SO4)2", "space_group": "C2/m", "property": "band gap", "method": {"name": "HSE06, without phonons or spin–orbit coupling", "program": "dft", "known_error": "In our tests on nine magnetic oxides of copper, HSE06's gap was always wider than the measured one, by 1.4 eV on average."}, "notes": ["Whether the gap is direct is judged in the zone of the magnetic cell, which is twice as large as the crystal's primitive cell and folds its bands.", "The remaining notes are on the crystal's structure and ground state.", "r²SCAN can choose the wrong magnetic order, or give one to a crystal that really has none."], "structure": {"cell": {"a": 7.993, "b": 5.19, "c": 8.638, "beta": 97.65}, "sites": [["Cs", "2a", 0, 0, 0], ["Cu", "2c", 0, 0, 0.5], ["S", "4i", 0.3809, 0, 0.675], ["O", "4i", 0.2466, 0, 0.5403], ["O", "4i", 0.3213, 0, 0.8268], ["O", "8j", 0.0107, 0.2666, 0.3349]], "relaxed_in": "r²SCAN", "starting_structure": "a calculated one, made by putting other elements into a structure from the Materials Project or the Crystallography Open Database and relaxing it with the learned potential PET-OMat"}, "values": {"band_gap_eV": 1.86, "gap_type": "indirect, but nearly direct", "least_direct_gap_eV": 1.89}, "ground_state": {"method": "r²SCAN", "program": "dft", "energy_above_hull_meV_per_atom": 15, "band_gap_eV": 0.76, "magnetic_order": "antiferromagnetic"}, "run_times": {"this_property": ["HSE06 single point with band energies (24 atoms, 24 k-points, bands at 6 k-points, spin-polarised): 82 s on 16 vCPUs (Intel Xeon)."]}}